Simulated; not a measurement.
{"formula": "Mg3GeTe4", "space_group": "I-42m", "property": "dielectric response", "method": {"name": "r²SCAN perturbation theory for the field, and r²SCAN+rVV10 finite displacements for the vibrations, at 0 K", "program": "dft", "known_error": "In our tests against measurements, in r²SCAN, electronic permittivities of main-group and closed-shell compounds were typically 4% too high (65 crystals), and static ones under 20 were 4% off (85, mostly measured at room temperature)."}, "notes": ["In our tests on crystals that have gaps under 1.5 eV and no Pb or Bi, the electronic permittivity was up to 40% off.", "The indices and the reflectance, at normal incidence, hold well below the gap and above the vibrations, and the polarisability is by Clausius and Mossotti's relation. A single permittivity is a mean over directions, and the single index and the reflectance follow from the mean electronic permittivity. The principal indices are listed lowest first, and the birefringence is their spread.", "Tensors have x along a and y in the plane of a and b, and a Born tensor is that of the atom at its site's listed position, with a row for each direction of the field. An element's sites are numbered in the structure's order.", "The listed frequencies are harmonic, at Γ and transverse, with each degenerate set given once. Stability away from Γ wasn't calculated.", "The static permittivity is for a cell that keeps its shape, so it leaves out any part from a piezoelectric strain.", "The values leave out spin–orbit coupling.", "The remaining notes are on the crystal's structure and ground state.", "The gap in r²SCAN+rVV10 is typically 20 to 30% too narrow, by our tests."], "caution": "Some of these results are doubtful; see the notes after them.", "values": {"static_permittivity": 9.91, "electronic_permittivity": 6.54, "ionic_permittivity": 3.37, "refractive_index": 2.56, "principal_refractive_indices": [2.52, 2.577, 2.577], "birefringence": 0.057, "reflectance_below_the_gap": 0.192, "electronic_polarisability_Å3_per_formula_unit": 42.6, "static_permittivity_tensor": [[10.3, 0, 0], [0, 10.3, 0], [0, 0, 9.13]], "electronic_permittivity_tensor": [[6.64, 0, 0], [0, 6.64, 0], [0, 0, 6.35]], "born_charges_e": [{"site": "Mg1", "mean": 1.92, "tensor": [[2.22, 0, 0], [0, 2.22, 0], [0, 0, 1.32]]}, {"site": "Mg2", "mean": 1.96, "tensor": [[1.79, -0.43, 0], [0.43, 1.79, 0], [0, 0, 2.31]]}, {"site": "Ge", "mean": 1.97, "tensor": [[1.99, 0, 0], [0, 1.99, 0], [0, 0, 1.93]]}, {"site": "Te", "mean": -1.96, "tensor": [[-1.95, -0.43, 0.43], [-0.43, -1.95, 0.43], [0.28, 0.28, -1.97]]}], "infrared_active_frequencies_cm-1": [41, 58, 64, 150, 153, 232, 238, 242, 246, 259], "permittivity_that_each_adds": [0.73, 0.06, 0.06, 0.51, 0.3, 0.16, 0.41, 0.46, 0.57, 0.11], "other_optical_frequencies_cm-1": [65, 109, 114, 120, 227], "highest_polar_longitudinal_frequency_cm-1": 280}, "structure": {"cell": {"a": 6.502, "c": 13.019}, "sites": [["Mg", "2a", 0, 0, 0], ["Mg", "4d", 0, 0.5, 0.25], ["Ge", "2b", 0, 0, 0.5], ["Te", "8i", 0.2424, 0.2424, 0.1282]], "relaxed_in": "r²SCAN+rVV10", "starting_structure": "a calculated one from the Alexandria database"}, "ground_state": {"method": "r²SCAN+rVV10", "program": "dft", "energy_above_hull_meV_per_atom": 115, "magnetic_order": "none"}, "notes_on_the_results": {"notes": ["Of the 3.37 that the ions add to the mean permittivity, 0.73 comes from the vibration at 41 cm⁻¹ (kinetic energy 84% Te), 0.57 from that at 246 cm⁻¹ (96% Mg) and 0.51 from that at 150 cm⁻¹ (78% Ge and 21% Te). The polar vibrations' mean frequency, weighted by what each adds and taken over inverse squares, is 80 cm⁻¹.", "The lowest optical vibration's kinetic energy is 84% Te, and the highest one's 96% Mg.", "The stiffness against its softest strain is too small, or too uncertain, to tell whether the structure is mechanically stable."]}, "run_times": {"this_property": ["r²SCAN+rVV10 finite-difference Γ-point phonons with their ground state (8 atoms, 75 k-points): 22 s on 16 vCPUs (AMD EPYC).", "r²SCAN DFPT permittivity and Born charges with their ground state (8 atoms, 75 k-points, further k-points of its own for the field's response): 26 s on 16 vCPUs (Intel Xeon).", "Together these used 13 vCPU-minutes."]}}